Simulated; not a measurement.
{"formula": "C20H14N2O2", "space_group": "P-1", "property": "self-trapping of a carrier as a small polaron", "of": {"carrier": "electron"}, "method": {"name": "r²SCAN+rVV10 supercell at one k-point, searched from several distortions in PBEsol, with the carrier's self-interaction avoided by taking its energy from an orbital of the distorted, neutral cell and its forces from a run with a twentieth of it", "program": "VASP 6.6.1, with our DFT code for the permittivities", "known_error": "In 34 cases in oxides and halides, of which only three were free holes, it agreed with measurement on whether a carrier traps itself."}, "notes": ["A starting distortion around a single atom was calculated for C, and for no other element.", "Only a few of the crystal's bonds and sites were distorted, so a trap elsewhere isn't ruled out."], "caution": "The crystal's structure or ground state is in some doubt; see the notes after the results.", "values": {"trapping_energy_eV": 0.0}, "structure": {"cell": {"a": 5.79, "b": 8.641, "c": 14.872, "alpha": 74.18, "beta": 80.84, "gamma": 81.81}, "sites": [["C", "2i", 0.0065, 0.2433, 0.3173], ["C", "2i", 0.0254, 0.8387, 0.7533], ["C", "2i", 0.0552, 0.7647, 0.5233], ["C", "2i", 0.0635, 0.0219, 0.8786], ["C", "2i", 0.0952, 0.2975, 0.6312], ["C", "2i", 0.1114, 0.778, 0.358], ["C", "2i", 0.1157, 0.505, 0.1361], ["C", "2i", 0.1424, 0.0494, 0.1144], ["C", "2i", 0.148, 0.3171, 0.465], ["C", "2i", 0.1588, 0.1403, 0.1761], ["C", "2i", 0.173, 0.361, 0.3027], ["C", "2i", 0.1853, 0.8109, 0.4336], ["C", "2i", 0.1838, 0.6095, 0.0504], ["C", "2i", 0.2246, 0.3434, 0.5443], ["C", "2i", 0.2288, 0.9181, 0.7445], ["C", "2i", 0.251, 0.4678, 0.2112], ["C", "2i", 0.2479, 1.005, 0.8093], ["C", "2i", 0.3926, 0.6803, 0.0374], ["C", "2i", 0.4557, 0.548, 0.1982], ["C", "2i", 0.4736, 0.3493, 0.8894], ["H", "2i", 0.0478, 0.5481, 0.8533], ["H", "2i", 0.0757, 0.095, 0.9261], ["H", "2i", 0.0748, 0.6371, -0.0059], ["H", "2i", 0.1509, 0.3216, 0.6918], ["H", "2i", 0.2103, 0.8127, 0.2886], ["H", "2i", 0.2901, 0.0308, 0.0623], ["H", "2i", 0.3198, 0.1931, 0.1723], ["H", "2i", 0.3393, 0.8742, 0.4252], ["H", "2i", 0.3132, 0.293, 0.8974], ["H", "2i", 0.3393, 0.8782, 0.6265], ["H", "2i", 0.3814, 0.4043, 0.5348], ["H", "2i", 0.4048, 0.0656, 0.8002], ["H", "2i", 0.4481, 0.7608, 0.9699], ["H", "2i", 0.5105, 0.5276, 0.6731], ["O", "2i", 0.4129, 0.4714, 0.7319], ["O", "2i", 0.4048, 0.9165, 0.674], ["N", "2i", 0.1132, 0.805, 0.5981], ["N", "2i", 0.2521, 0.3814, 0.3771]], "relaxed_in": "r²SCAN+rVV10", "starting_structure": "a measured one from the Crystallography Open Database"}, "ground_state": {"method": "r²SCAN+rVV10", "program": "our DFT code", "energy_above_hull_meV_per_atom": 206, "magnetic_order": "none"}, "notes_on_the_results": {"notes": ["The supercell has 152 atoms, and its images lie 9.7 Å apart. In that cell, at one mean-value k-point, away from Γ, VASP relaxed two starting distortions with PBEsol, in which none bound the electron, and then the likeliest of them with r²SCAN+rVV10. In r²SCAN+rVV10, at that k-point, the undistorted cell's lowest empty orbital is 55% on C and 42% on N, counting only what lies within spheres about the atoms, which would miss much of it if it is s-like.", "No self-trapped electron was found. From the likeliest starting structure it spread too far to count as localised in both functionals, even when the forces that it exerts on the atoms were artificially increased. So the trapping energy is given as 0. A large polaron, wider than the cell, isn't ruled out.", "The remaining notes are on the crystal's structure and ground state.", "In our tests on crystals of molecules, so narrow a gap in r²SCAN+rVV10 was typically 25 to 40% narrower than HSE06's, which may itself be too narrow."]}, "run_times": {"this_property": ["Our DFT code, r²SCAN single point, 2 runs (76 atoms): 13 s (18 k-points) and 25 s (64 k-points) on 16 vCPUs (Intel Xeon).", "Our DFT code, r²SCAN single point with band energies, 2 runs (76 atoms, 18 k-points): 22 s (bands at 45 k-points) and 38 s (bands at 70 k-points) on 16 vCPUs (Intel Xeon).", "Our DFT code, r²SCAN DFPT Γ-point phonons, permittivity and Born charges with their ground state (76 atoms, 24 k-points, further k-points of its own for the field's response): 4.9 min on 16 vCPUs (Intel Xeon)."]}}